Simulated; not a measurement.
{"formula": "MgHgZn2S4", "space_group": "I-42m", "property": "point defect", "of": {"defect": "La on Hg's site"}, "method": {"name": "HSE06 supercell at one k-point, with the atoms held where r²SCAN left them after a search in PBEsol, and corrected for its size", "program": "VASP 6.6.1, with our DFT code for the band gap and the permittivities, and pydefect 0.10.1 for the correction"}, "notes": ["Charges from +1 to −1 were calculated, in a supercell of 48 atoms whose images lie 10.4 Å apart. There, at one mean-value k-point, away from Γ, VASP relaxed twelve defect structures with PBEsol, and then, with r²SCAN, the best at each charge that the defect held. A relaxation stops, often at its first step in the second functional, once it is predicted to gain under 4 meV more in the first or 8 meV in the second, and that gain is counted. One that runs out of steps may have up to 50 meV left. The size correction (after Kumagai and Oba) uses a static permittivity of 9.9.", "Where La has a partly filled d or f shell, its levels are less sure, since its structures and spins come from semilocal functionals, and a hybrid too can misplace such a shell.", "Only the nearest neighbours are listed, so longer bonds may be left out.", "The remaining notes are on the crystal's structure and ground state.", "The gap in r²SCAN is typically 20 to 30% too narrow, by our tests."], "caution": "Some of these results are doubtful; see the notes after them.", "structure": {"cell": {"a": 5.544, "c": 11.337}, "sites": [["Mg", "2a", 0, 0, 0], ["Hg", "2b", 0, 0, 0.5], ["Zn", "4d", 0, 0.5, 0.25], ["S", "8i", 0.2406, 0.2406, 0.1358]], "relaxed_in": "r²SCAN", "starting_structure": "a calculated one from the Alexandria database"}, "values": {"host_band_gap_eV": 2.68, "stable_charges": [1, 0], "transition_levels": [{"charges": "+1/0", "above_valence_band_eV": 2.65, "below_conduction_band_eV": 0.03, "kind": "shallow donor"}]}, "ground_state": {"method": "r²SCAN", "program": "our DFT code", "energy_above_hull_meV_per_atom": 31, "magnetic_order": "none"}, "notes_on_the_results": {"notes": ["VASP then ran HSE06 on four of the defect's structures and on the perfect cell, with the atoms held. Those are the states that were stable in r²SCAN or might become so, with any other spin that lay lowest in PBEsol but that neither of the two could hold, and the hybrid hasn't tested any other charge. The valence-band top is the perfect cell's highest level, moved by r²SCAN's step from its k-point to the true top, and the gap of 2.7 eV is HSE06's by our DFT code. These values leave out spin–orbit coupling, which hardly changes the ground state's gap.", "As the Fermi level rises through the gap, the defect's charge goes from +1 to 0. (+1/0) is shallow: no deeper state of its electron was found, and a hydrogen-like model with a calculated band mass of 0.22 free-electron masses binds it by roughly 0.03 eV. No negative state was found to be stable in the gap (though the crossing (+1/−1) lies only 0.05 eV inside the conduction band).", "Counting from the valence-band top, the study from r²SCAN's energies, in the same gap, has (+1/−1) at 2.60 eV.", "At a charge of +1, it has 4 S at 2.73 Å, where Hg had 4 S at 2.55 Å.", "A shallow level's depth isn't the hybrid's own, since the model takes its mass and permittivity from the study in r²SCAN. HSE06 often makes so wide a gap too narrow, by a few tenths of an eV or, in the widest, by over 2 eV, so levels may lie further from one edge or both than is given, and one just inside the true gap may be missed."], "on_the_method": {"known_error": "Twenty donors' levels were 0.13 eV from measured ones on average, but the eight deeper than 0.1 eV were 0.3 off and the worst 1.2."}}, "run_times": {"this_property": ["Our DFT code, r²SCAN single point (8 atoms, 75 k-points): 6 s on 4 vCPUs (AMD EPYC).", "Our DFT code, HSE06 single point (8 atoms, 75 k-points): 24 s on 16 vCPUs (AMD EPYC).", "Our DFT code, r²SCAN single point with band energies (8 atoms, 147 k-points, bands at 4 k-points): 8 s on 4 vCPUs (AMD EPYC).", "Our DFT code, r²SCAN DFPT Γ-point phonons, permittivity and Born charges with their ground state (8 atoms, 5×5×5 k-mesh, further k-points of its own for the field's response): 35 s on 16 vCPUs (AMD EPYC).", "pydefect, finite-size charge corrections, 21 runs: 2 to 3 s each on 4 vCPUs (AMD EPYC), summing to 55 s.", "Its runs, timed or not, include those on the perfect crystal, and the semilocal search for the defect's structures."]}}